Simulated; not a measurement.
{"formula": "Na3NiCr3S8", "space_group": "R-3m", "property": "refractive index and optical absorption", "method": {"name": "r²SCAN by independent particles, moved to HSE06's gap, without excitons, local fields, phonons or spin–orbit coupling", "program": "dft", "known_error": "We have no test on magnets, and in our tests on 54 other crystals with direct gaps over 1.2 eV, it missed the refractive index measured below the gap by 3% on average."}, "notes": ["HSE06 can open a false gap in a magnetic chalcogenide, pnictide or intermetallic compound of V, Cr, Fe, Co or Ni that is really a metal, or make a real gap far too wide: in one of our tests three times the measured one.", "The onsets share the error of HSE06's gap. In our tests on 44 magnetic insulators of 3d metals, HSE06 missed the measured gap, mostly an edge of absorption, by 0.7 eV on average, and was usually too wide.", "The remaining notes are on the crystal's structure and ground state.", "r²SCAN can choose the wrong magnetic order, or give one to a crystal that really has none."], "caution": "Some of these results are doubtful; see the notes after them.", "structure": {"cell": {"a": 6.988, "c": 19.709}, "sites": [["Na", "9d", 0.5, 0, 0.5], ["Ni", "3a", 0, 0, 0], ["Cr", "9e", 0.5, 0, 0], ["S", "6c", 0, 0, 0.2659], ["S", "18h", 0.1608, 0.8392, 0.0636]], "relaxed_in": "r²SCAN", "starting_structure": "a calculated one from the Alexandria database"}, "values": {"refractive_index_at_long_wavelengths": 2.93, "electronic_permittivity": 8.57, "refractive_index_at_589_nm": 2.82, "refractive_index_at_589_nm_by_polarisation": {"across c": 2.98, "along c": 2.52}, "birefringence_at_long_wavelengths": 0.598, "birefringence_at_589_nm": 0.472, "abbe_number": null, "onset_of_direct_absorption_at_1_per_μm_eV": 1.21, "onset_above_band_gap_eV": 0.31, "onset_of_direct_absorption_at_10_per_μm_eV": 1.62, "direct_absorption_at_589_nm_per_μm": 17, "efficiency_of_an_ideal_solar_cell_0.5_μm_thick_by_direct_absorption_percent": 22.9}, "ground_state": {"method": "r²SCAN", "program": "dft", "energy_above_hull_meV_per_atom": 40, "magnetic_order": "antiferromagnetic"}, "notes_on_the_results": {"notes": ["Every transition is moved up by 0.52 eV, which makes the least direct gap 0.92 eV, as in HSE06. The band gap in HSE06 is 0.89 eV, and without phonons nothing is absorbed between the two.", "The transition across r²SCAN's least direct gap is forbidden or nearly so: its Kane energy 2|p|²/m is under 0.01 eV. The first transition at that point whose mean Kane energy is 1 eV or more lies 2.14 eV higher.", "Some polarisation reaches 1 per μm at 1.15 eV, and at 1.39 eV all of them do, a spread of 0.23 eV. By axis, it is first reached at 1.19 eV across c and 1.38 eV along c.", "Up to 8 eV, the mean ε₂, smoothed by 0.1 eV, has peaks of 6.2 at 1.8 eV, 8.3 at 3.9 eV, 7.8 at 4.6 eV and 4.0 at 7.1 eV.", "Light of 589 nm lies above the direct gap, so the index there is the real part of a complex one, which we haven't tested and which can change fast with the wavelength. The mean index doesn't rise from 656 nm to 486, where it is 3.02 and 2.85, so it has no Abbe number.", "Sunlight (AM1.5G) offers 52.1 mA/cm² above the band gap of 0.89 eV, of which a film 500 nm thick on a mirror, with no reflection at its front, absorbs 41.3. With only the radiative loss of a perfect absorber with that gap, a film's efficiency would be 22.9%. That is as uncertain as the absorption near the edge.", "The shift exceeds the gap that it corrects, so the strength of the absorption near the edge is uncertain. Where that absorption is strong, the index is uncertain too, even at long wavelengths. In a magnet one shift for all transitions is crude, and those within an ion's own shell, which colour many such crystals, are missing. Its magnetic order, with its orbitals, has less symmetry than the given structure, and so adds to any difference between polarisations. Domains, or warmth, would average that part out.", "The order of its spins splits polarisations that the given structure makes alike, so the spread of the onsets is unsure, and the birefringence may owe something to that order.", "The remaining notes are on the crystal's structure and ground state.", "In its magnetic order, a distortion strains the crystal by up to 0.2% and shifts atoms by up to 0.02 Å, which is averaged out in the structure that is given.", "Without a U, the gap in r²SCAN of a compound with moments on an open d shell can be several times too narrow."]}, "run_times": {"this_property": ["HSE06 single point with band energies, 2 runs (30 atoms, 18 k-points, bands at 7 k-points, spin-polarised): 3.0 to 3.5 min each on 32 vCPUs (Intel Xeon).", "PBEsol+U single point, 6 runs (30 atoms, 8 k-points, spin-polarised): 15 to 30 s each on 4 vCPUs (Intel Xeon), summing to 2.4 min.", "PBEsol+U search for the lowest filling of the orbitals (30 atoms, 8 k-points, spin-polarised, light settings): 46 s on 4 vCPUs (Intel Xeon).", "r²SCAN single point with independent-particle optics (30 atoms, 100 k-points, 284 bands, k·p interpolation between the k-points, spin-polarised): 7.3 min on 16 vCPUs (Intel Xeon).", "r²SCAN single point with independent-particle optics (30 atoms, 100 k-points, 1 k-point for the optics, 76 empty bands, spin-polarised): 2.6 min on 16 vCPUs (Intel Xeon).", "Together these used 6.3 vCPU-hours."]}}